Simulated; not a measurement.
{"formula": "BaSO4", "space_group": "Pnma", "property": "point defect", "of": {"defect": "La on Ba's site"}, "method": {"name": "r²SCAN supercell at one k-point, searched from several starting structures in PBEsol, corrected for its size, and set against HSE06's band edges", "program": "VASP 6.6.1, with our DFT code for the band edges and the permittivity, and pydefect 0.10.1 for the correction", "known_error": "Twenty donors' levels were 0.15 eV from measured ones on average, but the seven deeper than 0.1 eV were 0.4 off and the worst 1.4; formation energies were 0.5 eV off for Schottky and Frenkel pairs, nearly all in halides, and a like calculation of neutral oxygen vacancies was 0.8 eV off."}, "notes": ["Charges from +1 to −3 were calculated, in a supercell of 96 atoms whose images lie 11.4 Å apart. There, at one mean-value k-point, away from Γ, VASP relaxed 20 defect structures with PBEsol, and then, with r²SCAN, the best at each charge that the defect held. A relaxation stops, often at its first step in the second functional, once it is predicted to gain under 4 meV more in the first or 8 meV in the second, and that gain is counted. One that runs out of steps may have up to 50 meV left. The size correction (after Kumagai and Oba) uses a static permittivity of 8.5 to 16.0 by axis.", "This La has its usual valence at a charge of +1, so at −1 and −3 the last electrons may be trapped on the host's atoms beside it. Only the nearest neighbours are listed, so longer bonds may be left out.", "The remaining notes are on the crystal's structure and ground state.", "The gap in r²SCAN is typically 20 to 30% too narrow, by our tests."], "caution": "Some of these results are doubtful; see the notes after them.", "values": {"stable_charges": null, "transition_levels": null}, "structure": {"cell": {"a": 8.905, "b": 5.454, "c": 7.177}, "sites": [["Ba", "4c", 0.1845, 0.25, 0.1578], ["S", "4c", 0.0635, 0.25, 0.6906], ["O", "4c", 0.1851, 0.25, 0.5502], ["O", "4c", 0.4135, 0.25, 0.8941], ["O", "8d", 0.0807, 0.0291, 0.8115]], "relaxed_in": "r²SCAN", "starting_structure": "a measured one from the Crystallography Open Database"}, "ground_state": {"method": "r²SCAN", "program": "our DFT code", "energy_above_hull_meV_per_atom": 0, "magnetic_order": "none"}, "notes_on_the_results": {"notes": ["The band edges are HSE06's, by our DFT code, 8.1 eV apart. Aligned by the mean electrostatic potential, HSE06's valence-band top lies 0.84 eV below r²SCAN's, and its conduction-band bottom 0.32 eV above r²SCAN's, whose gap is 6.96 eV with the supercell's settings. Unless it is said below, a deep level stays put while those edges move, so its depth changes by that edge's shift.", "The defect's levels aren't settled, since at a charge of 0, −1 and −3 a run didn't finish or didn't settle.", "The study goes on without counting those runs of the defect, so none of the numbers below is settled. As the Fermi level rises through the gap, the defect's charge goes from +1 to −1, then −3. (+1/−1) lies 4.92 eV above the valence-band top and 3.20 eV below the conduction-band bottom. It takes more than one electron at once (negative U), and there the charge 0 lies 1.33 eV higher. (−1/−3) lies 6.20 eV above the valence-band top and 1.92 eV below the conduction-band bottom. It takes more than one electron at once (negative U), and there the charge −2 lies 0.64 eV higher. A missing state could only deepen the donor level.", "At a charge of +1, it has 11 O at 2.54 to 3.53 Å, where Ba had 12 O at 2.78 to 3.33 Å (of which 1 O is now 3.54 Å away). At a charge of −1, it has 8 O at 2.04 to 3.18 Å, where Ba had 12 O at 2.78 to 3.33 Å (of which 4 O are now 3.04 to 3.91 Å away), and lies 0.6 Å off the site, and 2 O atoms have moved 0.8 to 1.1 Å off their sites. At a charge of −3, it has 6 O at 2.13 to 2.94 Å, where Ba had 12 O at 2.78 to 3.33 Å (of which 6 O are now 3.05 to 4.19 Å away), and lies 1.0 Å off the site, and 4 O atoms have moved 0.8 to 0.9 Å off their sites.", "Formation energy, not settled: 0.45 eV with the Fermi level in mid-gap (−3.61 eV at the valence-band top and −5.74 eV at the conduction-band bottom), under the conditions of growth that favour the defect most, with chemical potentials, counted from the elements at 0 K, of −6.74 eV for La and −5.94 eV for Ba, in equilibrium with elemental S, solid La₂(SO₄)₃ (structure by analogy) and solid La₂O₂(SO₄) from the Materials Project. Where the energy is below zero, the defect would form until it had moved the Fermi level.", "At a charge of 0, −1 and −3 at least one starting structure didn't settle, or rearranged the whole cell, and is left out. Where La has a partly filled d or f shell, its levels are less sure, since r²SCAN misplaces such a shell.", "The remaining notes are on the crystal's structure and ground state.", "Learned potentials relaxed some other structures of this formula and put them higher, and DFT didn't calculate them, so one may still be lower."]}, "run_times": {"this_property": ["Our DFT code, r²SCAN single point (24 atoms, 36 k-points): 12 s on 4 vCPUs (AMD EPYC).", "Our DFT code, HSE06 single point with band energies (24 atoms, 16 k-points, bands at 2 k-points): 74 s on 16 vCPUs (AMD EPYC).", "Our DFT code, r²SCAN single point with band energies (24 atoms, 64 k-points, bands at 4 k-points): 21 s on 4 vCPUs (AMD EPYC).", "Our DFT code, r²SCAN DFPT Γ-point phonons, permittivity and Born charges with their ground state (24 atoms, 36 k-points, further k-points of its own for the field's response): 50 s on 16 vCPUs (AMD EPYC).", "pydefect, finite-size charge corrections, 15 runs: 2 to 5 s each on 4 vCPUs, summing to 40 s.", "Its runs, timed or not, include those on the perfect crystal, and any on an element, but not those behind its hull of competing phases."]}}